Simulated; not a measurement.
{"formula": "Sr2VO(PO4)2", "space_group": "Cc", "property": "surface energy and band edges", "of": {"face": "(0 1 0)", "termination": "2 O, with Sr at 0.28 Å and P at 0.85 Å beneath it as cut"}, "method": {"name": "r²SCAN+U (U = 1 eV on V) on a slab, with HSE06 for the band edges that are marked so", "program": "dft", "known_error": "Magnets with a gap are untested, and on ten faces of other crystals ionisation energies were on average 0.8 eV too low in r²SCAN and 0.4 eV off in HSE06, and up to 1.7 and 1.1 too low. No slab in those tests had a U."}, "notes": ["The slab was started in the crystal's magnetic order, and no other was tried at the face.", "The band edges are the crystal's own, and leave out the face's states in the gap.", "The moments are sizes, for each element's outermost atoms, however deep those lie. Each is within a sphere whose radius is about 0.4 of its atom's shortest bond, so a change in that bond at the face changes the value by that alone.", "The cut breaks 28.2 Sr–O (2.63 to 2.69 Å) bonds per nm², for the two new faces together.", "In the slab's middle, the orbitals that have a U started from the crystal's own filling. Near its faces they went on from a thinner slab's, which had started from that too. The free atoms were slightly shaken. The outer ions' other fillings weren't searched, and one may lie lower.", "The slab is bare and stoichiometric. A learned potential (PET-OMat) chose its cut and starting positions, from which r²SCAN+U relaxed it, with its middle held. A reconstruction may have been missed.", "The remaining notes are on the crystal's structure and ground state.", "r²SCAN+U can choose the wrong magnetic order, or give one to a crystal that really has none.", "A U can give moments to a compound with one d electron that really has none, as it does the metal SrVO₃, and VO₂, whose ions really pair."], "caution": "Some of these results are doubtful; see the notes after them.", "structure": {"cell": {"a": 7.361, "b": 15.831, "c": 6.732, "beta": 120.66}, "sites": [["Sr", "4a", 0, 0.042, 0], ["Sr", "4a", 0.0019, 0.3756, 0.4988], ["V", "4a", 0.2283, 0.2453, 0.2283], ["P", "4a", 0.0019, 0.1638, 0.5028], ["P", "4a", 0.0027, 0.4221, 0.0016], ["O", "4a", 0.0033, 0.2095, 0.0089], ["O", "4a", 0.1093, 0.1075, 0.7177], ["O", "4a", 0.1265, 0.3629, 0.217], ["O", "4a", 0.1607, 0.2227, 0.4806], ["O", "4a", 0.1652, 0.4765, 0.9871], ["O", "4a", 0.3389, 0.0251, 0.518], ["O", "4a", 0.3468, 0.275, 0.0242], ["O", "4a", 0.3824, 0.1365, 0.285], ["O", "4a", 0.3921, 0.3927, 0.7886]], "relaxed_in": "r²SCAN+U (U = 1 eV on V)", "starting_structure": "a calculated one from the Materials Project", "slab": {"atoms": 84, "thickness_A": 23.7, "surface_cell": {"a": 6.73, "b": 7.0, "gamma": 115.2}}}, "values": {"surface_energy_J_per_m2": 0.97, "ionisation_energy_eV": 5.66, "electron_affinity_eV": 4.25, "ionisation_energy_hse06_eV": 6.79, "electron_affinity_hse06_eV": 3.83, "gap_at_face_eV": 1.25, "empty_surface_states_below_conduction_bottom_eV": 0.16, "tensile_surface_stress_averaged_over_directions_N_per_m": 1.1, "outer_atoms_move_out_from_slab_middle_A": {"O": {"least": -0.13, "greatest": 0.09}}, "moment_within_spheres_of_topmost_atoms_μB": {"V": 0.75}, "their_moment_within_spheres_in_the_crystal_μB": {"V": 0.75}}, "ground_state": {"method": "r²SCAN+U", "program": "dft", "energy_above_hull_meV_per_atom": 0, "magnetic_order": "ferromagnetic", "kind_of_order_is_decided_in_this_method": false}, "notes_on_the_results": {"notes": ["In HSE06 the crystal and the slab may have their open shells in different states, so its band edges are less sure.", "The remaining notes are on the crystal's structure and ground state.", "The magnetic order is undecided, since the lowest states are too close to rank with confidence.", "The gap depends on the order: in r²SCAN+U and on the same k-points, another state, with opposed spins and no net moment, has a gap that is 0.11 eV wider."]}, "run_times": {"this_property": ["The learned potential PET-OMat, first guess at the structure, which DFT may not use (28 atoms): 14 s on 4 vCPUs (AMD EPYC).", "The learned potential PET-OMat, screening and relaxations of candidate slabs, 4 runs: from 2.7 min (at most 96 atoms, 1 face) to 9.7 min (at most 96 atoms, 8 faces) on 16 vCPUs, summing to 27 min.", "r²SCAN+U single point, 16 runs (spin-polarised): from 13 s (28 atoms, 36 k-points) to 14 min (84 atoms, 56 k-points, cell with vacuum) on 16 vCPUs, summing to 58 min.", "r²SCAN+U single point (168 atoms, 32 k-points, spin-polarised, cell with vacuum): 15 min on 32 vCPUs (AMD EPYC).", "r²SCAN+U relaxation in a fixed cell, 9 runs (spin-polarised): from 56 s (28 atoms, 36 k-points, 6 steps) to 21 min (168 atoms, 8 k-points, cell with vacuum, 7 steps) on 16 vCPUs, summing to 43 min.", "r²SCAN+U single point with band energies, 3 runs (spin-polarised): from 21 s (28 atoms, 3×3×3 k-mesh, bands at 1 k-point) to 19 min (168 atoms, 10 k-points, bands at 17 k-points, cell with vacuum) on 16 vCPUs, summing to 23 min.", "HSE06 single point with band energies (28 atoms, 3×3×3 k-mesh, bands at 6 k-points, spin-polarised): 60 s on 16 vCPUs (AMD EPYC).", "HSE06 single point (112 atoms, 6 k-points, spin-polarised, cell with vacuum): 4.2 h on 32 vCPUs (Intel Xeon).", "HSE06 single point (56 atoms, 4 k-points, spin-polarised, cell with vacuum): 19 min on 16 vCPUs (AMD EPYC).", "Together these used 189 vCPU-hours.", "These runs were for 3 cuts of its faces together."]}}